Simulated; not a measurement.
{"formula": "Na2CuPt2O6", "space_group": "C2/m", "property": "magnetic ordering temperature, exchange couplings and magnons", "method": {"name": "r²SCAN+U (U = 3 eV on Cu) fit to collinear orders' energies, with a classical Monte Carlo", "program": "The DFT code and UppASD 6.0.2", "known_error": "Our tests had too few crystals with such spins to give its error."}, "notes": ["These values belong to the calculated collinear order, which may well not be the real one, and another order would have others.", "The couplings are from the energies of collinear orders, with the relaxed crystal held. 10 runs were made, in cells of up to 22 atoms. The k-meshes have 40 to 48 points.", "They are fitted to E = −Σ J e·e over pairs of unit vectors, so a positive J favours parallel spins. There are 5 couplings, out to 7.2 Å, which take in those of longer bonds. They have as many terms as there are energies, so nothing tests the fit.", "Without a U, this fit gave KCuF₃ five times its measured temperature, so with spins on Cu its temperatures may be far too high.", "The model leaves out anisotropy, which can hold a collinear order against a small gain.", "The Curie–Weiss temperature is much rougher than an ordering temperature, and can have the wrong sign where couplings compete.", "A coupling's neighbours are the number of such pairs that an atom of its first site has, on average.", "With the same couplings, quantum spins S would have mean-field and Curie–Weiss temperatures (S + 1)/S times as large as these classical ones.", "With a U the couplings and magnons may still be too strong. Classical spins order too low, which can hide that in the temperature.", "The values leave out spin–orbit coupling.", "The remaining notes are on the crystal's structure and ground state.", "In our tests on ten oxides and oxychlorides of divalent Cu, the gap in r²SCAN with a U missed measured ones by 0.4 eV on average, and was from 1.0 too narrow to 0.4 too wide.", "r²SCAN+U can choose the wrong magnetic order, or give one to a crystal that really has none.", "Where Cu is beyond divalent, the gap and the moments can be false: r²SCAN with a U gave both to LaCuO₃, whose films are paramagnetic metals (Wang et al., arXiv:2504.07369, 2025)."], "caution": "Some of these results are doubtful; see the notes after them.", "values": {"neel_temperature_K": null, "mean_field_temperature_K": 1.4, "curie_weiss_temperature_K": -1.5, "model_keeps_the_order": false, "magnon_bandwidth_meV": null, "mean_spins_with_what_they_induce_μB": {"Cu": 1.0}, "chief_couplings": [{"pair": "Cu–Cu", "distance_Å": 5.24, "neighbours": 2, "spins": "opposed", "J_meV": -0.15}, {"pair": "Cu–Cu", "distance_Å": 5.41, "neighbours": 4, "spins": "half opposed", "J_meV": 0.01}, {"pair": "Cu–Cu", "distance_Å": 5.57, "neighbours": 2, "spins": "parallel", "J_meV": -0.01}, {"pair": "Cu–Cu", "distance_Å": 6.41, "neighbours": 2, "spins": "opposed", "J_meV": -0.04}, {"pair": "Cu–Cu", "distance_Å": 7.18, "neighbours": 4, "spins": "half opposed", "J_meV": 0.0}]}, "structure": {"cell": {"a": 5.244, "b": 9.46, "c": 5.571, "beta": 107.42}, "sites": [["Na", "4g", 0, 0.1601, 0], ["Cu", "2c", 0, 0, 0.5], ["Pt", "4h", 0, 0.3348, 0.5], ["O", "4i", 0.2655, 0, 0.3161], ["O", "8j", 0.2318, 0.1791, 0.697]], "relaxed_in": "r²SCAN+U (U = 3 eV on Cu)", "starting_structure": "a calculated one from the Alexandria database"}, "ground_state": {"method": "r²SCAN+U", "program": "dft", "energy_above_hull_meV_per_atom": 0, "magnetic_order": "antiferromagnetic", "kind_of_order_is_decided_in_this_method": false}, "notes_on_the_results": {"notes": ["All of one atom's couplings add up to: Cu +0.36 meV. In such a sum each counts as positive where it favours this order. In the model, parallel spins lie 0.37 meV per spin above this order, with the structure held.", "Cooled in UppASD, the model ends in a spiral or canted state, under 0.01 meV per spin below this order. That gain is 0.6% of the cooled state's energy. In that state the Cu–Cu pairs at 5.41 Å that are opposed in this order have a mean cosine of −0.09, and the Cu–Cu pairs at 5.41 Å that are parallel in this order have a mean cosine of +0.17.", "In a classical Monte Carlo (UppASD) the cooled state orders at 0.51 K, against 1.4 K in mean field. Since that state isn't the collinear order that was calculated, only the mean-field figure, which is nearly the same for both, is given as a value. In one direction the order has next to no stiffness, so the Monte Carlo's figure depends much on the shape of the sample that was simulated, and isn't given as a value.", "The remaining notes are on the crystal's structure and ground state.", "The magnetic order is undecided, since the lowest states are too close to rank with confidence.", "The gap depends on the order: in r²SCAN+U and on the same k-points, another state, with a net moment of 1.0 μB per formula unit, has a gap that is 0.18 eV narrower."]}, "run_times": {"this_property": ["r²SCAN+U single point, 4 runs (22 atoms, spin-polarised): from 16 s to 22 s (both of those: 48 k-points) on 16 vCPUs (Intel Xeon), summing to 75 s.", "r²SCAN+U single point, 6 runs (22 atoms, 40 k-points, spin-polarised): 31 to 56 s each on 4 vCPUs (Intel Xeon), summing to 4.3 min.", "UppASD, classical Heisenberg Monte Carlo temperature scan with the model's ground state and spin waves (2 spins and 14 couplings per cell, supercells of some thousands of spins): 95 s on 16 vCPUs (Intel Xeon).", "Together these used 63 vCPU-minutes."]}}